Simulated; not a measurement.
{"formula": "LaMgOsO6", "space_group": "P312", "property": "relaxed structure and formation energy", "method": {"name": "r²SCAN", "program": "dft", "known_error": "On oxides and halides in our tests, it missed measured formation enthalpies by 0.07 eV per atom and volumes by 1% on average. Its competing phases and elements may have used any of our builds. Put on one zero, their energies agreed within 0.13 meV per atom in nine of ten, but about one magnetic run in fifty ended in another state."}, "notes": ["A learned potential took the relaxation's first steps, and DFT finished it. No distortion of lower symmetry was looked for, except any that an order of spins or orbitals brings, so the crystal may be unstable against one.", "The values with spin–orbit coupling rest on a further run, with no atom moved and the spins started along c. All the others leave it out.", "The hull is built from a list of measured and predicted phases of these elements, in the same method. Most of those were relaxed by a learned potential and then loosely by DFT, which in a few left the potential's cell as it was.", "In our tests the cohesive energies of 22 transition metals missed by 0.4 eV per atom on average, and a compound carries its elements' errors in proportion.", "The states at the Fermi level are averaged over about 0.1 eV.", "Our list of phases has no other structure of this formula, so none was compared.", "Without a U, r²SCAN can turn an insulating oxide or halide with moments into a metal.", "The magnetic orders were compared without spin–orbit coupling, which is strong on Os, and can change which is lowest.", "r²SCAN can give a metal moments that are too large, or that the real one lacks, and can choose the wrong order."], "caution": "Some of these results are doubtful; see the notes after them.", "structure": {"cell": {"a": 5.2, "c": 5.127}, "sites": [["La", "1a", 0, 0, 0], ["Mg", "1d", "1/3", "2/3", 0.5], ["Os", "1f", "2/3", "1/3", 0.5], ["O", "6l", 0.3811, 0.0253, 0.7082]], "relaxed_in": "r²SCAN", "before_relaxation": {"source": "a calculated one from the Alexandria database", "space_group": "P312", "cell": {"a": 5.259, "c": 5.148}, "sites": [["La", "1a", 0, 0, 0], ["Mg", "1d", "1/3", "2/3", 0.5], ["Os", "1f", "2/3", "1/3", 0.5], ["O", "6l", 0.3784, 0.0254, 0.7098]]}}, "values": {"formation_energy_eV_per_atom": -2.244, "energy_above_hull_meV_per_atom": 33, "cohesive_energy_eV_per_atom": 5.67, "band_gap_eV": 0.0, "states_at_fermi_level_per_eV_per_atom": 0.44, "unenhanced_sommerfeld_coefficient_mJ_per_K2_per_mol_of_atoms": 1.04, "density_g_per_cm3": 6.22, "volume_Å3_per_atom": 13.34, "magnetic_order": "ferromagnetic", "kind_of_order_is_decided_in_this_method": true, "net_moment_μB_per_formula_unit": 1.0, "formation_energy_with_spin_orbit_eV_per_atom": -2.25, "band_gap_with_spin_orbit_eV": 0.0, "states_at_fermi_level_with_spin_orbit_per_eV_per_atom": 0.42, "dimensions_of_bonding": 3, "is_polar": false, "nearest_neighbours_Å": {"Os–O": 1.88, "Mg–O": 2.05, "La–O": 2.43}, "neighbours": {"La": "6 O at 2.43 Å [LaO₆ octahedron, angles 86 to 98°]", "Mg": "6 O at 2.05 Å [MgO₆ octahedron, angles 76 to 95°]", "Os": "6 O at 1.88 Å [OsO₆ octahedron, angles 85 to 94°]", "O": "1 Os at 1.88 Å, 1 Mg at 2.05 Å and 1 La at 2.43 Å"}, "shortest_distances_of_other_pairs_Å": {"Mg–Os": 3.0, "La–Mg": 3.95, "La–Os": 3.95}, "lowest_mixture_of_other_formulas": [{"formula": "OsO4", "space_group": "C2/c", "share_of_atoms": 0.278, "formation_energy_eV_per_atom": -1.023, "structure_is_from": "the Materials Project"}, {"formula": "La3Os2O10", "space_group": "C2/m", "share_of_atoms": 0.278, "formation_energy_eV_per_atom": -2.541, "structure_is_from": "the Materials Project"}, {"formula": "MgO", "space_group": "Fm-3m", "share_of_atoms": 0.222, "formation_energy_eV_per_atom": -2.973, "structure_is_from": "the Materials Project"}, {"formula": "La3OsO8", "space_group": "P-1", "share_of_atoms": 0.222, "formation_energy_eV_per_atom": -2.82, "structure_is_by_analogy": true}], "energy_above_that_mixture_meV_per_atom": 33}, "notes_on_the_results": {"notes": ["Through its 6 O, La shares corners with 6 Mg and 6 Os. Through its 6 O, Mg shares edges with 3 Os, and corners with 6 La. Through its 6 O, Os shares edges with 3 Mg, and corners with 6 La.", "The formation energy is relative to double hcp La, hcp Mg, hcp Os and O₂ molecules.", "The Os ions lie on a symmetry axis and, by a rough count from the net moment, may have their d level partly filled. Uniform strains that split it led to no clearly lower state, but no run started from a Jahn–Teller distortion that alternates from ion to ion. So r²SCAN could have missed a gap that needs such a distortion, or an order of the orbitals or charges."]}, "run_times": {"relaxation_and_ground_state": ["The learned potential PET-MAD, first guess at the structure, which DFT may not use (9 atoms): 13 s on 4 vCPUs (Intel Xeon).", "r²SCAN single point, 9 runs (9 atoms): from 12 s (7×7×7 k-mesh, light settings) to 32 s (6×6×6 k-mesh, spin-polarised, light settings) on 4 vCPUs (Intel Xeon), summing to 3.0 min.", "r²SCAN single point, 9 runs (spin-polarised): from 7 s (18 atoms, 150 k-points, light settings) to 56 s (36 atoms, 96 k-points, light settings) on 16 vCPUs, summing to 3.4 min.", "r²SCAN relaxation, 3 runs (spin-polarised): from 17 s (9 atoms, 392 k-points, 5 steps) to 55 s (18 atoms, 175 k-points, 8 steps) on 16 vCPUs (Intel Xeon), summing to 1.8 min.", "r²SCAN single point with band energies, 2 runs (9 atoms, 1,200 k-points, spin-polarised): 18 s (bands at 27 k-points) and 20 s (bands at 249 k-points) on 16 vCPUs (Intel Xeon).", "r²SCAN single point with density of states (9 atoms, 6×6×6 k-mesh, 12×12×12 k-mesh for the density of states, spin-polarised): 14 s on 16 vCPUs (Intel Xeon).", "r²SCAN+SOC single point with density of states (9 atoms, 6×6×6 k-mesh, 12×12×12 k-mesh for the density of states): 57 s on 16 vCPUs (Intel Xeon).", "Together these used 2.1 vCPU-hours."]}}